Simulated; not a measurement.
{"property": "adsorption energy beyond DFT", "adsorbate": "NH3", "adsorbate_name": "ammonia", "adsorbate_formula": "H3N", "surface": "TiN(111), with a full layer of NH in the places of the next N", "series": ["Adsorption of the hydrides of C, N, O and F on TiN(111), with a full layer of NH in the places of the next N, changing the element", "Adsorption of the hydrides of group 15 on TiN(111), with a full layer of NH in the places of the next N, changing the element", "Adsorption of ammonia and the methylamines on TiN(111), with a full layer of NH in the places of the next N, changing the number of methyl groups", "Adsorption of ammonia and the primary amines, RNH2, on TiN(111), with a full layer of NH in the places of the next N, changing the group R", "Adsorption of NHx on TiN(111), with a full layer of NH in the places of the next N, changing the number of H", "Adsorption of NH3 on NHx-ended nitrides, changing the nitride", "Adsorption of NH3 on TiN(111), changing how the surface is ended"], "definition": "The energy of the slab with one adsorbate, less those of the relaxed clean slab and the free adsorbate, so that a negative one means binding. It has no zero-point, thermal or spin–orbit term.", "slab": "The slab was cut from the bulk crystal, with 7 atomic layers, of which 4 are Ti. The lowest 3 are held at the bulk's places. A held layer of O covers its back. Its cell has 48 Ti, 48 N, 12 H and 12 O, and one adsorbate on one side, which is 1.08 per nm².", "structures": "A value beyond DFT is from single points on r²SCAN+rVV10's lattice and structures, and not at its own minimum. The structure with the adsorbate is the lowest found in which it stays whole, from poses that learned potentials proposed. No atom of it is within bonding distance of the surface. It accepts 1 hydrogen bond.", "methods": {"RPA": "Exact exchange and the RPA's correlation on PBEsol's orbitals, with PAW, cutoffs of 570 eV for the orbitals and 200 eV for the response, and the DFT code's own corrections for that cutoff and for the mesh. It takes the whole slab, without spin, in a cell 26 Å high, with a shifted 2×2 mesh, and the free adsorbate in a box. The slab has Fermi–Dirac smearing of 0.1 eV.", "the functionals": "Plane-wave PAW DFT, with a dipole correction and Gaussian smearing of 0.2 eV, extrapolated to none. r²SCAN+rVV10 relaxed the slabs at a cutoff of 570 eV with a shifted 2×2 mesh, and their energies are single points with a shifted 3×3 mesh. rev-vdW-DF2 and vdW-DF2 each relaxed the lowest structure and its references again, with no search of its own (so a looser form may be lower in it) and with the slab scaled to its own lattice, at 510 eV (570 for vdW-DF2). The free adsorbate is in a box, at Γ with 0.01 eV of smearing. The DFT code's cutoffs are the middle of a smooth edge, and its single points have its search for lower electronic states. The slab's runs have no spin."}, "known_errors": {"beyond DFT": "This sort of face and adsorbate is unchecked against measurements. In tests of convergence alone, a finer mesh or a higher response cutoff moved the RPA by 0.01 eV (1%) on average.", "the functionals": "This sort of face wasn't checked against measurements. On others r²SCAN+rVV10 mostly bound small adsorbates too strongly, with mean errors of 23% for atoms, radicals and CO on bare metals, 31% for other molecules there and 41% on bare conducting compounds. Against the RPA on its own structures, on Cu, Ru, Mo and TiN, r²SCAN+rVV10 bound molecules more strongly by 0.42 eV on average (44%, in 38 cases), and atoms and radicals by 0.45 eV (12%, in 17). rev-vdW-DF2 did so by 21% and 13%. In 70 random cases, two searches that were at least as thorough as this one differed by over 0.05 eV in five (by up to 1.2 eV, or about 50%), and in a sixth only one of them found a minimum with the molecule whole. So a lower structure is missed in a few per cent or more. In 25 cases, 1.3 to 2 times the area moved the energy by 0.02 eV on average (1%), and 0.19 at most. On ten metallic faces two more held layers moved CO's and O's energies by 0.06 eV on average (2%), and by 0.13 at most."}, "notes": ["The full, ordered layer is an idealised ending."], "adsorption_energy_eV": {"RPA": -0.16, "r²SCAN+rVV10": -0.23, "rev-vdW-DF2": -0.2, "vdW-DF2": -0.2}, "agreement": "All the methods agree on the sign.", "structure": {"about": "In Å, from the slab's nearest atom, with z along the outward normal.", "cell_ang": [[10.347, 0.0, 0.0], [-5.174, 8.961, 0.0], [0.0, 0.0, 27.0]], "adsorbate": ["N -0.70 1.87 1.85", "H -0.94 1.56 0.91", "H 0.24 1.53 2.02", "H -1.31 1.37 2.49"], "nearest_atoms_of_the_slab": ["H 0.00 0.00 0.00", "H -2.79 1.67 0.00", "H -0.08 3.21 0.00", "N -0.05 0.13 -1.00", "N -2.64 1.63 -1.00", "N -0.05 3.13 -1.01", "H 2.55 1.63 0.01", "Ti -1.78 0.14 -2.06", "Ti 0.81 1.63 -2.06", "Ti -1.77 3.12 -2.08", "H -2.65 -1.38 0.01", "H -2.62 4.58 0.01", "N 2.54 1.63 -1.00", "N -2.64 -1.36 -1.00"]}, "run_times": ["the RPA on PBEsol's orbitals, in the DFT code, 2 runs (120 to 124 atoms): 188 to 197 s each on one H200.", "the RPA on PBEsol's orbitals, for the free adsorbate, in the DFT code (4 atoms): 13 s on one H100."]}